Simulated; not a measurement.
{"formula": "Ca3Fe2O5Br2", "space_group": "I4/mmm", "property": "altermagnetism and spin splitting", "method": {"name": "r²SCAN+U+rVV10 (U = 2.5 eV on Fe)", "program": "dft", "known_error": "Its classing of a given order agreed with a second analysis for all 137 antiferromagnets in our tests, so it is as sure as the calculated order and structure."}, "notes": ["The remaining notes are on the crystal's structure and ground state.", "In our tests on oxides, the gap in r²SCAN with a U missed measured ones by 0.5 eV on average, and was about as often too wide as too narrow.", "r²SCAN+U+rVV10 can choose the wrong magnetic order, or give one to a crystal that really has none."], "structure": {"cell": {"a": 3.867, "c": 24.987}, "sites": [["Ca", "2a", 0, 0, 0], ["Ca", "4e", 0, 0, 0.1412], ["Fe", "4e", 0, 0, 0.4248], ["O", "2b", 0, 0, 0.5], ["O", "8g", 0, 0.5, 0.0849], ["Br", "4e", 0, 0, 0.3037]], "relaxed_in": "r²SCAN+U+rVV10 (U = 2.5 eV on Fe)", "starting_structure": "a calculated one from the Materials Project"}, "values": {"is_altermagnet": false, "largest_spin_moment_within_a_sphere_μB": 3.76}, "ground_state": {"method": "r²SCAN+U+rVV10", "program": "dft", "energy_above_hull_meV_per_atom": 8, "magnetic_order": "antiferromagnetic"}, "notes_on_the_results": {"notes": ["In the calculated order, spins are opposed in all of the Fe–Fe pairs at 3.76 Å and in all at 3.87 Å. The real crystal's pattern can be another.", "It isn't an altermagnet, since a translation takes one spin's atoms to the other's, which makes the two spins' bands the same at every k-point. None of the orders that were searched is one."]}}